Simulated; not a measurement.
{"formula": "ScNb3Fe8", "space_group": "R3m", "property": "plasma frequency and Fermi velocity", "method": {"name": "r²SCAN", "program": "The DFT code and BoltzTraP2 26.3.1", "known_error": "In our tests on 28 metals, its plasma frequencies missed the measured ones by 13% in the median and were mostly too high, most of all in the magnets Fe and FeSn, at 1.7 and 2.6 times the measured."}, "notes": ["BoltzTraP2 interpolated the bands from 968 irreducible k-points. The sums over the Fermi surface are at 300 K, without spin–orbit coupling. The plasma frequency is Drude's, unscreened. All electrons are taken to have one mean free path λ, which isn't calculated. Correlations that make electrons heavier are left out.", "These are the figures of the magnetic order that is given, and can change much with that order.", "The remaining notes are on the crystal's structure and ground state.", "r²SCAN puts the magnetic metals Cr, Fe and Co too low in energy beside many of their compounds, so one that has been made can seem unstable, most of all where that element is among its competing phases.", "r²SCAN can give a metal moments that are too large, or that the real one lacks, and can choose the wrong order."], "values": {"plasma_frequency_eV": 2.93, "rms_fermi_velocity_1e5_m_per_s": 2.36, "resistivity_times_mean_free_path_1e-16_ohm_m2": 15.5, "lowest_plasma_frequency_eV": 2.67, "highest_plasma_frequency_eV": 3.04, "resistivity_times_mean_free_path_along_best_axis_1e-16_ohm_m2": 14.3, "resistivity_times_mean_free_path_along_worst_axis_1e-16_ohm_m2": 18.7, "spin_polarisation_of_current_percent": -21}, "structure": {"cell": {"a": 4.896, "c": 24.045}, "sites": [["Sc", "3a", 0, 0, 0], ["Nb", "3a", 0, 0, 0.126], ["Nb", "3a", 0, 0, 0.4989], ["Nb", "3a", 0, 0, 0.6233], ["Fe", "3a", 0, 0, 0.3122], ["Fe", "3a", 0, 0, 0.8123], ["Fe", "9b", 0.1664, 0.8336, 0.3957], ["Fe", "9b", 0.1667, 0.8333, 0.8953]], "relaxed_in": "r²SCAN", "starting_structure": "a calculated one from the Alexandria database"}, "ground_state": {"method": "r²SCAN", "program": "dft", "energy_above_hull_meV_per_atom": 8, "magnetic_order": "ferrimagnetic"}, "notes_on_the_results": {"notes": ["The plasma frequency is 3.04 eV in the ab plane and 2.67 along c, with a root mean square of 2.93.", "The resistivity times λ is 14.3 × 10⁻¹⁶ Ω m² in the ab plane and 18.7 along c, with a harmonic mean of 15.5.", "The mean plasma frequency is 1.84 eV for the majority spin and 2.27 eV for the minority spin, which add in squares. In these sums the two spins have 0.53 and 0.28 states per eV and atom, with root-mean-square velocities of 1.83 and 3.13 × 10⁵ m/s. With one relaxation time, the current's spin polarisation is 21%, in favour of the minority spin."]}, "run_times": {"this_property": ["r²SCAN single point with band energies, 10 runs (12 atoms, 578 k-points, spin-polarised): from 23 s (bands at 132 k-points) to 2.7 min (bands at 320 k-points) on 16 vCPUs, summing to 13 min.", "BoltzTraP2, band interpolation and Boltzmann transport, 4 runs (12 atoms): from 9 s (17 bands, 58 irreducible k-points) to 19 s (18 bands, 968 irreducible k-points) on 4 vCPUs (AMD EPYC), summing to 48 s.", "Together these used 3.6 vCPU-hours."]}}